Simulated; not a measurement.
{"series": "Wet etching of Ge(OH)–Ge at a corner of a ten-atom cage cut from germanium and capped with H, as on a (111) face, with 3 further water molecules", "what_changes": "the etchant", "about": "These values are gathered from the members' own records, and the series may have further members that aren't given here. A pair of members is compared in the methods that have both. The methods disagree on it if two put it in opposite orders, each by more than any stated margin, and it's otherwise too close to tell if one is within that margin. Signs are counted likewise. A percentage is null where the mean size is within the margin. Agreement between methods doesn't show that they're right.", "quantities": [{"quantity": "the free-energy barrier at 25 °C, in kJ/mol, as the largest rise from the separate reactants, their complex or an intermediate", "methods_and_checks": ["Each cluster is a free molecule, whose name gives the bond that breaks after a dash, or as atoms 1 and 2 of its SMILES, and one step's rate isn't a film's etch rate. The functionals' values are def2-TZVPD single points by PySCF 2.15.1, in SMD water unless another continuum is named, on B3LYP-D4's structures, which a learned potential proposed, and with B3LYP-D4's vibrations. Any CCSD(T) is Psi4 1.11's DLPNO, with MP2's correction to the basis limit and ωB97M-V's solvation. The separate reactants are the cluster alone, and the etchant with its waters, each at 1 mol/L but for water, which is pure. Every method's barrier is along the path whose top is the lowest found by ωB97M-V, though it may start from a minimum beside that path, and every method's highest free energy is on that same path, which needn't be the lowest by the other methods. These calculations missed their check against measurements. ωB97M-V's barriers are 13 kJ/mol (17%) off on average for molecules in water, and order 49 of 53 clearly different pairs rightly, but its differences are about as far off as the measured ones are large. Against films' etch rates it's 27 kJ/mol (30%) off for Si, Ge and their compounds, and 44 (54%) too low for metals' oxides. It orders only 24 of 35 clear pairs of films rightly, and wrongly makes nitride faster than silica in dilute HF, and Ge slower than Si in H₂O₂.", {"for": ["OH⁻"], "about": "Water's own path also runs in such a bath, so a barrier above water's doesn't mean that this etchant slows the step."}, {"for": ["HO₂⁻, as an oxidant", "peracetic acid, as an oxidant"], "about": "In our oxidations by peroxides, ωB97M-V is on average 14 kJ/mol (about 12% of the barrier) above CCSD(T) at 100 highest saddles whose O–O is over 1.7 Å, by up to 49, but on average level with it at 292 shorter ones. So a barrier with a long O–O is probably too high, and its choice between two mechanisms with unlike O–O lengths is unreliable."}, {"for": ["HO₂⁻, as an oxidant", "peracetic acid, as an oxidant"], "about": "The products' complex is the lowest oxidised form that was found, which may lie further steps beyond the last saddle."}], "members": [{"member": "water", "note": "Associative.", "ωB97M-V": 139.5, "PBE0-D3(BJ)": 136.3, "r²SCAN-D4": 129.0, "LC-ωPBE-D3(BJ)": 158.7, "ωB97M-V in C-PCM": 146.8}, {"member": "OH⁻", "note": "Direct. Its record lists a doubt.", "ωB97M-V": 93.8, "PBE0-D3(BJ)": 92.5, "r²SCAN-D4": 76.2, "LC-ωPBE-D3(BJ)": 106.0, "ωB97M-V in C-PCM": 80.5}, {"member": "HF", "note": "Associative. Its record lists a doubt.", "ωB97M-V": 130.1, "PBE0-D3(BJ)": 136.0, "r²SCAN-D4": 130.1, "LC-ωPBE-D3(BJ)": 155.5, "ωB97M-V in C-PCM": 138.2}, {"member": "F⁻", "note": "Direct.", "ωB97M-V": 141.9, "PBE0-D3(BJ)": 140.4, "r²SCAN-D4": 121.7, "LC-ωPBE-D3(BJ)": 158.5, "ωB97M-V in C-PCM": 132.4}, {"member": "HF₂⁻", "note": "Associative.", "ωB97M-V": 140.2, "PBE0-D3(BJ)": 140.3, "r²SCAN-D4": 128.1, "LC-ωPBE-D3(BJ)": 168.0, "ωB97M-V in C-PCM": 146.5}, {"member": "HO₂⁻, as an oxidant", "note": "Oxidation in several steps.", "ωB97M-V": 92.9, "PBE0-D3(BJ)": 81.5, "r²SCAN-D4": 51.5, "LC-ωPBE-D3(BJ)": 123.3, "ωB97M-V in C-PCM": 79.0}, {"member": "peracetic acid, as an oxidant", "note": "Oxidation in one step. Its record lists a doubt.", "ωB97M-V": 120.8, "PBE0-D3(BJ)": 105.4, "LC-ωPBE-D3(BJ)": 144.2, "ωB97M-V in C-PCM": 127.1}]}, {"quantity": "the path's highest free energy above the separate reactants at 25 °C, in kJ/mol", "methods_and_checks": ["Each cluster is a free molecule, whose name gives the bond that breaks after a dash, or as atoms 1 and 2 of its SMILES, and one step's rate isn't a film's etch rate. The functionals' values are def2-TZVPD single points by PySCF 2.15.1, in SMD water unless another continuum is named, on B3LYP-D4's structures, which a learned potential proposed, and with B3LYP-D4's vibrations. Any CCSD(T) is Psi4 1.11's DLPNO, with MP2's correction to the basis limit and ωB97M-V's solvation. The separate reactants are the cluster alone, and the etchant with its waters, each at 1 mol/L but for water, which is pure. Every method's barrier is along the path whose top is the lowest found by ωB97M-V, though it may start from a minimum beside that path, and every method's highest free energy is on that same path, which needn't be the lowest by the other methods. These calculations missed their check against measurements. ωB97M-V's barriers are 13 kJ/mol (17%) off on average for molecules in water, and order 49 of 53 clearly different pairs rightly, but its differences are about as far off as the measured ones are large. Against films' etch rates it's 27 kJ/mol (30%) off for Si, Ge and their compounds, and 44 (54%) too low for metals' oxides. It orders only 24 of 35 clear pairs of films rightly, and wrongly makes nitride faster than silica in dilute HF, and Ge slower than Si in H₂O₂.", {"for": ["OH⁻"], "about": "Water's own path also runs in such a bath, so a barrier above water's doesn't mean that this etchant slows the step."}, {"for": ["HO₂⁻, as an oxidant", "peracetic acid, as an oxidant"], "about": "In our oxidations by peroxides, ωB97M-V is on average 14 kJ/mol (about 12% of the barrier) above CCSD(T) at 100 highest saddles whose O–O is over 1.7 Å, by up to 49, but on average level with it at 292 shorter ones. So a barrier with a long O–O is probably too high, and its choice between two mechanisms with unlike O–O lengths is unreliable."}, {"for": ["HO₂⁻, as an oxidant", "peracetic acid, as an oxidant"], "about": "The products' complex is the lowest oxidised form that was found, which may lie further steps beyond the last saddle."}], "members": [{"member": "water", "ωB97M-V": 139.5, "PBE0-D3(BJ)": 136.3, "r²SCAN-D4": 129.0, "LC-ωPBE-D3(BJ)": 158.7, "ωB97M-V in C-PCM": 146.8}, {"member": "OH⁻", "ωB97M-V": 93.8, "PBE0-D3(BJ)": 92.5, "r²SCAN-D4": 76.2, "LC-ωPBE-D3(BJ)": 106.0, "ωB97M-V in C-PCM": 80.5}, {"member": "HF", "ωB97M-V": 130.1, "PBE0-D3(BJ)": 136.0, "r²SCAN-D4": 130.1, "LC-ωPBE-D3(BJ)": 155.5, "ωB97M-V in C-PCM": 138.2}, {"member": "F⁻", "ωB97M-V": 141.9, "PBE0-D3(BJ)": 140.4, "r²SCAN-D4": 121.7, "LC-ωPBE-D3(BJ)": 158.5, "ωB97M-V in C-PCM": 132.4}, {"member": "HF₂⁻", "ωB97M-V": 140.2, "PBE0-D3(BJ)": 140.3, "r²SCAN-D4": 128.1, "LC-ωPBE-D3(BJ)": 168.0, "ωB97M-V in C-PCM": 146.5}, {"member": "HO₂⁻, as an oxidant", "ωB97M-V": 92.9, "PBE0-D3(BJ)": 81.5, "r²SCAN-D4": 51.5, "LC-ωPBE-D3(BJ)": 123.3, "ωB97M-V in C-PCM": 79.0}, {"member": "peracetic acid, as an oxidant", "ωB97M-V": 120.8, "PBE0-D3(BJ)": 105.4, "LC-ωPBE-D3(BJ)": 144.2, "ωB97M-V in C-PCM": 127.1}]}, {"quantity": "the free energy of the whole reaction with the neutral reagent, between separate molecules with no explicit water at 25 °C, in kJ/mol", "methods_and_checks": ["Each cluster is a free molecule, whose name gives the bond that breaks after a dash, or as atoms 1 and 2 of its SMILES, and one step's rate isn't a film's etch rate. The functionals' values are def2-TZVPD single points by PySCF 2.15.1, in SMD water unless another continuum is named, on B3LYP-D4's structures, which a learned potential proposed, and with B3LYP-D4's vibrations. Any CCSD(T) is Psi4 1.11's DLPNO, with MP2's correction to the basis limit and ωB97M-V's solvation. The separate reactants are the cluster alone, and the etchant with its waters, each at 1 mol/L but for water, which is pure.", "Against eight measured equilibria, ωB97M-V's net reactions are 28 kJ/mol (109%) too favourable for the four in which HF replaces a borate's OH, and 6 (47%) off on average for the rest.", {"for": ["HF"], "about": "Against the NBS tables (Wagman et al., J. Phys. Chem. Ref. Data 11, Suppl. 2, 1982), ωB97M-V in SMD hydrates a lone HF 14 kJ/mol (43%) too weakly, and a water 4 kJ/mol (16%) too strongly, which by itself makes the side with HF too high."}], "members": [{"member": "water", "ωB97M-V": 23.5, "PBE0-D3(BJ)": 36.4, "r²SCAN-D4": 25.7, "LC-ωPBE-D3(BJ)": 28.5, "ωB97M-V in C-PCM": 26.8}, {"member": "HF", "ωB97M-V": -13.9, "PBE0-D3(BJ)": 2.1, "r²SCAN-D4": -11.4, "LC-ωPBE-D3(BJ)": -7.5, "ωB97M-V in C-PCM": -5.6}, {"member": "peracetic acid, as an oxidant", "ωB97M-V": -356.4, "PBE0-D3(BJ)": -336.7, "r²SCAN-D4": -341.8, "LC-ωPBE-D3(BJ)": -354.4, "ωB97M-V in C-PCM": -347.7}], "agreement": {"margin": 4.0, "all methods": {"on_each_member's_sign": {"agree": 2, "disagree": 0, "too_close_to_tell": 1}, "on_each_pair's_order": {"agree": 3, "disagree": 0}}, "PBE0-D3(BJ) against ωB97M-V": {"on_each_member's_sign": {"agree": 2, "disagree": 0, "too_close_to_tell": 1}, "on_each_pair's_order": {"agree": 3, "disagree": 0}, "mean_difference": 16.2, "mean_absolute_difference_as_percent_of_the_mean_size": 12.3, "mean_absolute_difference_in_changes_between_members_as_percent_of_their_mean_size": 1.8}, "r²SCAN-D4 against ωB97M-V": {"on_each_member's_sign": {"agree": 3, "disagree": 0}, "on_each_pair's_order": {"agree": 3, "disagree": 0}, "mean_difference": 6.43, "mean_absolute_difference_as_percent_of_the_mean_size": 4.9, "mean_absolute_difference_in_changes_between_members_as_percent_of_their_mean_size": 3.3}, "LC-ωPBE-D3(BJ) against ωB97M-V": {"on_each_member's_sign": {"agree": 3, "disagree": 0}, "on_each_pair's_order": {"agree": 3, "disagree": 0}, "mean_difference": 4.47, "mean_absolute_difference_as_percent_of_the_mean_size": 3.4, "mean_absolute_difference_in_changes_between_members_as_percent_of_their_mean_size": 1.2}, "ωB97M-V in C-PCM against ωB97M-V": {"on_each_member's_sign": {"agree": 3, "disagree": 0}, "on_each_pair's_order": {"agree": 3, "disagree": 0}, "mean_difference": 6.77, "mean_absolute_difference_as_percent_of_the_mean_size": 5.2, "mean_absolute_difference_in_changes_between_members_as_percent_of_their_mean_size": 1.4}}}]}